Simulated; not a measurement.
{"formula": "Hf2SbTe2", "space_group": "P2_1/m", "property": "band gap", "method": {"name": "HSE06, without phonons or spin–orbit coupling, but for the values that name the coupling", "program": "dft", "known_error": "In our tests HSE06 closed several narrow gaps, of up to 0.3 eV, and an optical one of 0.75 eV. A zero can also be false where the real crystal has a lower symmetry."}, "notes": ["The calculation keeps the crystal's symmetry, so it could miss a gap that needs orbitals or charges to order, or atoms to pair."], "values": {"band_gap_eV": 0.0, "band_gap_with_spin_orbit_eV": 0.0}, "structure": {"cell": {"a": 7.086, "b": 4.002, "c": 10.171, "beta": 104.45}, "sites": [["Hf", "2e", 0.129, 0.25, 0.1578], ["Hf", "2e", 0.256, 0.25, 0.4941], ["Sb", "2e", 0.9934, 0.25, 0.6739], ["Te", "2e", 0.5297, 0.25, 0.3245], ["Te", "2e", 0.7362, 0.25, 0.9992]], "relaxed_in": "r²SCAN+rVV10", "starting_structure": "a calculated one from the Alexandria database"}, "ground_state": {"method": "r²SCAN+rVV10", "program": "dft", "energy_above_hull_meV_per_atom": 43, "band_gap_eV": 0.0, "band_gap_with_spin_orbit_eV": 0.0, "magnetic_order": "none"}, "notes_on_the_results": {"notes": ["When HSE06 is made self-consistent with spin–orbit coupling, there is still no gap."]}, "run_times": {"this_property": ["HSE06 single point with band energies (10 atoms, 70 k-points, bands at 11 k-points): 71 s on 16 vCPUs (Intel Xeon).", "r²SCAN+SOC single point with band energies (10 atoms, 96 k-points, with a search for the band edges over many further k-points): 59 s on 16 vCPUs (Intel Xeon).", "HSE06+SOC single point with band energies (10 atoms, 70 k-points, bands at 2 k-points): 23 min on 16 vCPUs (Intel Xeon).", "r²SCAN single point (10 atoms, 36 k-points): 6 s on 4 vCPUs (AMD EPYC).", "r²SCAN single point (10 atoms, 336 k-points): 22 s on 16 vCPUs (Intel Xeon).", "r²SCAN single point with band energies (10 atoms, 150 k-points, bands at 252 k-points): 26 s on 16 vCPUs (Intel Xeon).", "Together these used 6.9 vCPU-hours."]}}